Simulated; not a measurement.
{"formula": "UNi2B2C", "space_group": "I4/mmm", "property": "relaxed structure and formation energy", "method": {"name": "r²SCAN", "program": "dft", "known_error": "On compounds of Pa to Cm in our tests, with or without rVV10, it missed over 50 measured formation enthalpies by 0.07 to 0.08 eV per atom and 147 volumes by 2.2% on average."}, "notes": ["A learned potential took the relaxation's first steps, and DFT finished it. No distortion of lower symmetry was looked for, except any that an order of spins or orbitals brings, so the crystal may be unstable against one.", "The values with spin–orbit coupling rest on a further run, with no atom moved and the spins started along c. All the others leave it out. With Pa to Cm we haven't tested the coupling's effect on the formation energy against measurement, and it can differ much between functionals and between programs.", "The hull is built from a list of measured and predicted phases of these elements, in the same method. Most of those were relaxed by a learned potential and then loosely by DFT, which in a few left the potential's cell as it was.", "In our tests the cohesive energies of 22 transition metals missed by 0.4 eV per atom on average, and a compound carries its elements' errors in proportion.", "In our tests the cohesive energies of Th to Cm missed by up to 1 eV per atom.", "The states at the Fermi level are averaged over about 0.1 eV.", "Our list of phases has no other structure of this formula, so none was compared.", "A partly filled 5f shell has several states in r²SCAN, and a calculation can end in one that is up to 0.1 eV per atom above the lowest, with another gap and another ranking of the magnetic orders. In our tests, r²SCAN's volumes for metals with moments on uranium ran from 4% too small to 7% too large.", "The moments on uranium are the spins alone, without the orbital moment, which opposes the spin and is usually as large or larger. The real moments on uranium, and their order, may be quite different, and in many such metals they vanish.", "Uranium has no stable isotope, so this crystal is radioactive.", "DFT can miss strong correlation in the 5f bands of uranium, so the real states at the Fermi level may be quite different.", "r²SCAN can give a metal moments that are too large, or that the real one lacks, and can choose the wrong order."], "caution": "Some of these results are doubtful; see the notes after them.", "values": {"formation_energy_eV_per_atom": -0.438, "energy_above_hull_meV_per_atom": 0, "cohesive_energy_eV_per_atom": 6.23, "band_gap_eV": 0.0, "states_at_fermi_level_per_eV_per_atom": 0.79, "unenhanced_sommerfeld_coefficient_mJ_per_K2_per_mol_of_atoms": 1.87, "density_g_per_cm3": 10.01, "volume_Å3_per_atom": 10.76, "magnetic_order": "antiferromagnetic", "kind_of_order_is_decided_in_this_method": true, "net_moment_μB_per_formula_unit": 0.0, "formation_energy_with_spin_orbit_eV_per_atom": -0.451, "band_gap_with_spin_orbit_eV": 0.0, "states_at_fermi_level_with_spin_orbit_per_eV_per_atom": 0.8, "dimensions_of_bonding": 3, "is_polar": false, "nearest_neighbours_Å": {"B–C": 1.51, "Ni–B": 2.07, "U–C": 2.49}, "neighbours": {"U": "4 C at 2.49 Å, 8 B at 2.91 Å, 8 Ni at 3.14 Å and 4 U at 3.52 Å [2 more B at 3.69 Å]", "Ni": "4 B at 2.07 Å, 4 Ni at 2.49 Å and 4 U at 3.14 Å [NiB₄ tetrahedron, angles 106 to 116°]", "B": "1 C at 1.51 Å and 4 Ni at 2.07 Å", "C": "2 B at 1.51 Å (180° apart) and 4 U at 2.49 Å"}, "lowest_mixture_of_other_formulas": [{"formula": "UNiBC", "space_group": "P4/nmm", "share_of_atoms": 0.485, "formation_energy_eV_per_atom": -0.461, "structure_is_from": "Alexandria"}, {"formula": "UNi12B6", "space_group": "R-3m", "share_of_atoms": 0.288, "formation_energy_eV_per_atom": -0.344, "structure_is_from": "Alexandria"}, {"formula": "UNiB4", "space_group": "I4/mmm", "share_of_atoms": 0.182, "formation_energy_eV_per_atom": -0.53, "structure_is_from": "the Materials Project"}, {"formula": "C", "share_of_atoms": 0.045}], "energy_above_that_mixture_meV_per_atom": -19}, "structure": {"cell": {"a": 3.521, "c": 10.411}, "sites": [["U", "2a", 0, 0, 0], ["Ni", "4d", 0, 0.5, 0.25], ["B", "4e", 0, 0, 0.3549], ["C", "2b", 0, 0, 0.5]], "relaxed_in": "r²SCAN", "before_relaxation": {"source": "a calculated one from the Materials Project", "space_group": "I4/mmm", "cell": {"a": 3.485, "c": 10.557}, "sites": [["U", "2a", 0, 0, 0], ["Ni", "4d", 0, 0.5, 0.25], ["B", "4e", 0, 0, 0.3571], ["C", "2b", 0, 0, 0.5]]}}, "notes_on_the_results": {"notes": ["Through its 4 C, U shares edges with 4 U, and corners with 4 U (U–C–U 180°). That count leaves out Ni and B.", "The formation energy is relative to α-U, ferromagnetic fcc Ni, α-rhombohedral B and graphite.", "The relaxed crystal is itself among the listed phases, one from the Materials Project, and the Materials Project or the COD lists a sample in its space group.", "In its magnetic order, a distortion strains the crystal by up to 0.9%, which is averaged out in the structure that is given."]}, "run_times": {"relaxation_and_ground_state": ["r²SCAN single point, 7 runs: from 9 s (6 atoms, 512 k-points, light settings) to 62 s (6 atoms, 1,600 k-points, spin-polarised) on 4 vCPUs (AMD EPYC), summing to 2.9 min.", "r²SCAN single point, 4 runs (spin-polarised): from 24 s to 52 s (both of those: 12 atoms, 288 k-points, light settings) on 16 vCPUs (AMD EPYC), summing to 2.5 min.", "r²SCAN relaxation (6 atoms, 576 k-points, spin-polarised, 8 steps): 67 s on 4 vCPUs (AMD EPYC).", "r²SCAN relaxation, 3 runs (spin-polarised): from 46 s (6 atoms, 1,600 k-points, 4 steps) to 5.2 min (24 atoms, 144 k-points, 8 steps) on 16 vCPUs (AMD EPYC), summing to 7.3 min.", "r²SCAN single point with band energies (12 atoms, 784 k-points, bands at 451 k-points, spin-polarised): 76 s on 16 vCPUs (AMD EPYC).", "r²SCAN single point with density of states (12 atoms, 180 k-points, 1,440-point k-mesh for the density of states, spin-polarised): 26 s on 16 vCPUs (AMD EPYC).", "r²SCAN+SOC single point with density of states (12 atoms, 180 k-points, 1,440-point k-mesh for the density of states): 4.5 min on 16 vCPUs (AMD EPYC).", "Together these used 4.5 vCPU-hours."]}}